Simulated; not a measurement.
{"guest": "H", "face": "Cu(111)", "about": "H on the face and between the atoms under it. That bears on whether it gathers at the face of a growing film of Cu, or is buried in it.", "coverage": "8 H atoms in the cell, or 15.8 on each nm². One goes under the face while the others stay on their sites.", "method": "Plane-wave PAW DFT in VASP 6.6.1, with its usual datasets at 450 eV. rev-vdW-DF2 made the structures, from the proposals of the learned potential PET-MAD. RPBE, BEEF-vdW and r²SCAN+rVV10 are single points on those, with all lengths scaled to each one's own lattice. The face is an ideal one, in a small cell with no other defect, and energies are electronic unless they say otherwise. The slab is Cu54, 10.4 Å thick with its lowest 18 atoms held, in a cell of 0.51 nm² by 23.9 Å. Its k-mesh is 3×3 for structures and 7×7 for energies, which are extrapolated from a Gaussian smearing of 0.2 eV, and have a dipole correction. The slab's runs have no spin, and each state was tested for a magnet from one start in rev-vdW-DF2. Against rev-vdW-DF2's, lengths are +2.0% in RPBE, +1.6% in BEEF-vdW, -1.0% in r²SCAN+rVV10. A depth is measured from the surface that a ball of radius 4 Å traces as it rolls over the film's nuclei. An atom is on the face where that is negative, shallow down to 2.15 Å, and deep from there to 4.3 Å.", "search": "PET-MAD relaxed 64 layers on the lone atom's sites, and DFT 2 of them. The layer is the lowest whose atoms all stay apart and on the face. The atom that goes under is PET-MAD's most weakly bound, among those whose removal moves no other by over 0.9 Å, if there are any. PET-MAD relaxed 480 starts of that atom, on the face and under it, and found 51 minima that leave the other atoms on their sites. DFT relaxed the lowest few of each zone. A zone's state is the lowest that ended there. Any structure in which whole planes of the film had slid was set aside, even if lower, since these values are for the unfaulted film. PET-MAD then tried 96 bands between near minima, and 48 pushes of the atom. A top is the highest saddle that DFT converged on the lowest route that was found between two states, and was followed down on both sides. A route may begin at any site on the face whose depth is less than −0.8 Å, since moves along the face are taken to be easier. A lower state or route may exist, and a hop this near the face needn't have the bulk's barrier.", "known_errors": ["Our check against measurements, mostly quoted ones, had only lone atoms in pure metals, with no halogen and only two on a lattice site. It added the interstitials' zero-point energies. For the deepest H's energy against the enthalpy of solution in the bulk, in 14 cases (H), rev-vdW-DF2 was off by a mean 0.11 eV (24% of their mean size), and by 21% in the changes between them, which met our mark. The first figure is 42% in RPBE, 52% in BEEF-vdW and 23% in r²SCAN+rVV10. For the face's state against the deepest, beside the enthalpy of segregation, in 15 cases (C, S, Si and H), rev-vdW-DF2 was off by a mean 0.29 eV (23% of their mean size), and by 56% in the changes between them, which missed our mark. The first figure is 25% in RPBE, 25% in BEEF-vdW and 30% in r²SCAN+rVV10. Those on a lattice site were off by 0.70 eV (50%) and 0.75 eV (79%), against measurements that we had marked beforehand as weak.", "For the barriers against measured ones, most of which are of diffusion in the bulk and were set beside the inner hop's, in 15 cases (C, H, N and O), rev-vdW-DF2 was off by a mean 0.24 eV (18% of their mean size), and by 34% in the changes between them, which missed our mark. The first figure is 17% in RPBE, 19% in BEEF-vdW and 19% in r²SCAN+rVV10.", "In random samples, the differences between a case's states and tops moved by a mean 0.01 eV (1% of their mean size) and at most 0.10 eV, in 174 cases, with two more k-points each way in rev-vdW-DF2. Lone atoms' formation energies then moved by a mean 0.01 eV (1% of their mean size) and at most 0.14 eV, in 171 cases. The Bader charges' grid wasn't tested.", "Our DFT code, a second code with its own datasets, differed on the energies between states and tops by a mean 0.02 eV (1% of their mean size) and at most 0.14 eV, in 122 cases, and in r²SCAN+rVV10 by a mean 0.02 eV (1% of their mean size) and at most 0.15 eV, in 122 cases. It didn't repeat the formation energies.", "On lattice sites, a larger slab moved those differences in rev-vdW-DF2 by a mean 0.11 eV (13% of their mean size) and at most 0.53 eV, in 18 cases, and the formation energies by a mean 0.09 eV (5% of their mean size) and at most 0.59 eV, in 20 cases.", "Between the atoms, a larger slab moved those differences in rev-vdW-DF2 by a mean 0.08 eV (4% of their mean size) and at most 0.37 eV, in 9 cases, and the formation energies by a mean 0.05 eV (4% of their mean size) and at most 0.20 eV, in 9 cases.", "With three times the starts, on the same potential, 1 of 119 states and 1 of 15 tops were new or over 0.05 eV lower."], "states": {"on the face": {"mean_formation_energy_eV": {"from": "½ H2, in the gas", "rev-vdW-DF2": -0.13, "RPBE": -0.01, "BEEF-vdW": 0.06, "r²SCAN+rVV10": -0.26, "range": "0.32 eV, 278% of their mean size", "signs": "differ"}, "in_rev-vdW-DF2": {"depth_Å": -1.12, "height_over_the_clean_face's_outermost_atoms_Å": 0.96, "nearest_neighbours_Å": {"Cu": [1.69, 1.7, 1.73]}, "nearest_other_guest_Å": 2.47, "bader_charge_e": -0.22, "largest_move_of_a_film_atom_Å": 0.13, "strain_energy_of_the_film_without_its_guests_on_the_structures_mesh_eV": 0.17, "wavenumbers_cm-1": "943 1041 1116", "it_and_its_neighbours_Å": "H 0.00 0.00 0.96; Cu -1.30 0.69 0.13; Cu 1.23 0.68 0.01; Cu -0.05 -1.52 0.13; H -1.34 -2.32 0.96; H -1.25 2.17 0.96; H -0.02 4.30 0.96; H 2.47 0.00 0.96; H 1.23 -2.26 0.97; H 3.72 2.17 0.96; H -2.59 -0.05 0.94"}}, "shallow": {"energy_over_that_on_the_face_eV": {"rev-vdW-DF2": 0.37, "RPBE": 0.34, "BEEF-vdW": 0.33, "r²SCAN+rVV10": 0.4, "range": "0.07 eV, 19% of their mean size", "signs": "agree"}, "in_rev-vdW-DF2": {"depth_Å": 0.65, "height_over_the_clean_face's_outermost_atoms_Å": -0.87, "nearest_neighbours_Å": {"Cu": [1.77, 1.77, 1.78, 1.88, 1.96, 1.96]}, "nearest_other_guest_Å": 3.05, "bader_charge_e": -0.23, "largest_move_of_a_film_atom_Å": 0.2, "strain_energy_of_the_film_without_its_guests_on_the_structures_mesh_eV": 0.3, "wavenumbers_cm-1": "647 801 825", "it_and_its_neighbours_Å": "H 0.00 0.00 -0.87; Cu -1.26 0.79 0.09; Cu 0.05 -1.49 0.09; Cu 1.35 0.80 -0.02; Cu -1.26 -0.72 -2.06; Cu 0.04 1.55 -2.06; Cu 1.34 -0.73 -2.09; H -1.22 -2.20 0.98; H -1.06 2.17 1.01; H -3.77 -2.22 1.01; H 2.46 0.12 1.02; H 1.30 -2.16 1.02; H 0.00 -4.36 0.98; H -2.48 0.04 1.00"}}, "deep": {"energy_over_that_on_the_face_eV": {"rev-vdW-DF2": 0.39, "RPBE": 0.37, "BEEF-vdW": 0.36, "r²SCAN+rVV10": 0.42, "range": "0.06 eV, 16% of their mean size", "signs": "agree"}, "in_rev-vdW-DF2": {"depth_Å": 3.01, "height_over_the_clean_face's_outermost_atoms_Å": -2.96, "nearest_neighbours_Å": {"Cu": [1.79, 1.79, 1.81, 1.91, 1.92, 1.92]}, "nearest_other_guest_Å": 4.23, "bader_charge_e": -0.22, "largest_move_of_a_film_atom_Å": 0.23, "strain_energy_of_the_film_without_its_guests_on_the_structures_mesh_eV": 0.31, "wavenumbers_cm-1": "663 701 726", "it_and_its_neighbours_Å": "H 0.00 0.00 -2.96; Cu 1.31 0.75 -1.99; Cu 0.00 -1.51 -1.99; Cu -1.32 0.76 -1.97; Cu 1.29 -0.75 -4.15; Cu 0.00 1.51 -4.14; Cu -1.31 -0.75 -4.14; H 1.29 -0.75 1.01; H -2.38 -3.04 1.01; H -1.27 -0.78 1.01; H -2.70 1.56 1.03; H 3.79 -0.70 1.02; H 2.50 -2.94 1.02; H 0.04 1.49 1.01"}}}, "barriers": {"rates": "By transition-state theory for one atom, at kT/h over the highest in free energy of the top and the two states, with no tunnelling or count of equivalent paths. Only that atom vibrates, harmonically and as in rev-vdW-DF2, with modes under 50 cm⁻¹ raised to that. At a top it has the two modes across its own motion.", "°C": [200, 300, 400], "from the face to the shallow state": {"route": "PET-MAD's route has 1 saddle. DFT tried the tops of 3 routes.", "inward": {"barrier_eV": {"rev-vdW-DF2": 0.48, "RPBE": 0.42, "BEEF-vdW": 0.41, "r²SCAN+rVV10": 0.53, "range": "0.12 eV, 26% of their mean size"}, "rev-vdW-DF2_zero_point_change_to_the_top_eV": 0.0, "rev-vdW-DF2_prefactor_at_300_°C_per_s": "9.8e+12", "log10_rate_constant_per_s": {"rev-vdW-DF2": [7.7, 8.7, 9.4], "RPBE": [8.4, 9.3, 9.9], "BEEF-vdW": [8.5, 9.3, 9.9], "r²SCAN+rVV10": [7.3, 8.3, 9.1], "range": [1.2, 1.0, 0.8]}}, "outward": {"barrier_eV": {"rev-vdW-DF2": 0.11, "RPBE": 0.08, "BEEF-vdW": 0.08, "r²SCAN+rVV10": 0.12, "range": "0.04 eV, of values near zero"}, "rev-vdW-DF2_zero_point_change_to_the_top_eV": 0.05, "rev-vdW-DF2_prefactor_at_300_°C_per_s": "7.5e+12", "log10_rate_constant_per_s": {"rev-vdW-DF2": [11.1, 11.4, 11.6], "RPBE": [11.4, 11.7, 11.9], "BEEF-vdW": [11.4, 11.7, 11.9], "r²SCAN+rVV10": [11.0, 11.3, 11.5], "range": [0.4, 0.4, 0.4]}}, "top_in_rev-vdW-DF2": {"depth_Å": -0.13, "height_over_the_clean_face's_outermost_atoms_Å": -0.12, "nearest_neighbours_Å": {"Cu": [1.59, 1.59, 1.6]}, "nearest_other_guest_Å": 2.72, "bader_charge_e": -0.24, "largest_move_of_a_film_atom_Å": 0.19, "strain_energy_of_the_film_without_its_guests_on_the_structures_mesh_eV": 0.37, "wavenumbers_cm-1": "1563 1593", "it_and_its_neighbours_Å": "H 0.00 0.00 -0.12; Cu -1.36 0.80 0.10; Cu 1.37 0.80 -0.03; Cu 0.00 -1.58 0.10; H -1.29 -2.26 0.99; H -1.15 2.19 1.01; H 0.02 4.37 0.99; H 2.47 0.07 1.02; H 1.28 -2.19 1.04; H 3.77 2.23 0.99; H -2.54 -0.01 1.01"}, "minima_on_its_two_sides_in_rev-vdW-DF2": {"outer": {"is": "on the face", "depth_Å": -1.13, "eV_against_the_top_on_the_structures_mesh": -0.44}, "inner": {"is": "shallow", "depth_Å": 0.65, "eV_against_the_top_on_the_structures_mesh": -0.15}}}, "from the shallow state to the deep state": {"route": "PET-MAD's route has 8 saddles, of which DFT tried the highest 4. DFT tried the tops of 3 routes.", "inward": {"no_single_barrier_or_rate": "In rev-vdW-DF2 on the structures' mesh, the route passes a minimum 0.16 eV under this state, at a depth of 0.8 Å, from which it has to climb 0.35 eV. That minimum would hold the atom, and the top's height wouldn't give the time that this way takes.", "top_over_this_state_eV": {"rev-vdW-DF2": 0.19, "RPBE": 0.22, "BEEF-vdW": 0.19, "r²SCAN+rVV10": 0.22, "range": "0.03 eV, 15% of their mean size"}}, "outward": {"no_single_barrier_or_rate": "In rev-vdW-DF2 on the structures' mesh, the route passes a minimum 0.14 eV under this state, at a depth of 3.1 Å, from which it has to climb 0.26 eV. That minimum would hold the atom, and the top's height wouldn't give the time that this way takes.", "top_over_this_state_eV": {"rev-vdW-DF2": 0.17, "RPBE": 0.18, "BEEF-vdW": 0.16, "r²SCAN+rVV10": 0.2, "range": "0.04 eV, 23% of their mean size"}}, "top_in_rev-vdW-DF2": {"depth_Å": 1.27, "height_over_the_clean_face's_outermost_atoms_Å": -1.22, "nearest_neighbours_Å": {"Cu": [1.62, 1.64, 1.69]}, "nearest_other_guest_Å": 2.49, "bader_charge_e": -0.21, "largest_move_of_a_film_atom_Å": 0.32, "strain_energy_of_the_film_without_its_guests_on_the_structures_mesh_eV": 0.53, "wavenumbers_cm-1": "1247 1318", "it_and_its_neighbours_Å": "H 0.00 0.00 -1.22; Cu 0.72 1.09 -2.18; Cu -0.64 -1.24 -2.07; Cu -0.65 0.28 0.32; H -0.63 1.78 1.08; H -3.20 -1.21 1.00; H -3.22 1.65 1.02; H -0.75 -2.63 1.04; H 1.87 1.76 0.98; H 0.69 -0.46 1.13; H 2.03 -2.65 1.05"}, "minima_on_its_two_sides_in_rev-vdW-DF2": {"outer": {"is": "with a further guest on another site", "depth_Å": 1.55, "eV_against_the_top_on_the_structures_mesh": -0.14}, "inner": {"is": "with a further guest on another site", "depth_Å": 1.16, "eV_against_the_top_on_the_structures_mesh": -0.16}}}}, "doubts": ["Some of these results are doubtful; see the notes after them."], "notes_on_the_results": {"doubts": ["The shallow state isn't the lowest that was found. A structure with a further guest on another site lies 0.16 eV lower, in rev-vdW-DF2 on the structures' mesh, and such structures weren't sought for themselves."]}, "run_times": ["rev-vdW-DF2 single points on a crystal at several volumes in VASP (1 atoms): 406 s on 16 vCPUs (AMD EPYC).", "RPBE single points on a crystal at several volumes in VASP (1 atoms): 24 s on 16 vCPUs (AMD EPYC).", "BEEF-vdW single points on a crystal at several volumes in VASP (1 atoms): 333 s on 16 vCPUs (AMD EPYC).", "r²SCAN+rVV10 single points on a crystal at several volumes in VASP (1 atoms): 81 s on 16 vCPUs (AMD EPYC).", "a search with the learned potential PET-MAD, 9 runs (54 to 62 atoms): 17 to 2,852 s each on 16 vCPUs (AMD EPYC, Intel Xeon).", "rev-vdW-DF2 relaxation of a slab in VASP, with the learned potential PET-MAD choosing the steps, 18 runs (54 to 62 atoms): 379 to 841 s each on 16 vCPUs (AMD EPYC, Intel Xeon).", "rev-vdW-DF2 single point on a slab in VASP, with Bader's charges by critic2, 11 runs (54 to 62 atoms): 702 to 1,438 s each on 16 vCPUs (AMD EPYC, Intel Xeon).", "RPBE, BEEF-vdW and r²SCAN+rVV10 single points on a slab in VASP, 6 runs (54 to 62 atoms): 4,093 to 7,522 s each on 16 vCPUs (AMD EPYC, Intel Xeon).", "rev-vdW-DF2 test for spin in VASP (54 atoms): 940 s on 16 vCPUs (AMD EPYC).", "rev-vdW-DF2 test for spin, force constants of a guest, and single point without it in VASP, 6 runs (62 atoms): 1,255 to 2,108 s each on 16 vCPUs (AMD EPYC, Intel Xeon).", "rev-vdW-DF2 search for a saddle in VASP, with the learned potential PET-MAD choosing the steps, 12 runs (62 atoms): 805 to 1,567 s each on 16 vCPUs (AMD EPYC, Intel Xeon).", "rev-vdW-DF2 relaxations from a saddle's two sides in VASP, with the learned potential PET-MAD choosing the steps, 3 runs (62 atoms): 1,020 to 1,876 s each on 16 vCPUs (AMD EPYC).", "rev-vdW-DF2 relaxation of a molecule, and its single points in four functionals, in VASP (2 atoms): 132 s on 16 vCPUs (AMD EPYC)."]}